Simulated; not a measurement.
{"formula": "C18H20CuN6O14", "space_group": "P-1", "property": "electric field gradients and quadrupole couplings", "method": {"name": "r²SCAN+rVV10", "program": "dft", "known_error": "In our tests on 74 crystals, none a known magnet or with a U, 83 quadrupole couplings lay typically 10% from the measured ones, but small ones can be far off, and in four salts with nearly degenerate d orbitals Fe's Mössbauer splittings were mostly 1.6 to 3 times too large."}, "notes": ["The gradients are for atoms at rest. Vzz is the tensor's principal value of largest size. A coupling is the size of eQVzz/h, for the isotope's tabulated quadrupole moment Q (Stone, IAEA, INDC(NDS)-0833, 2021). A site's number counts its element's sites in the structure's order.", "The gradients are those of the magnetic state, whose order, uneven filling of the orbitals or slight distortion can give a site a gradient or an asymmetry that the structure's symmetry forbids. Where it makes a site's atoms differ, the largest is given. An NQR line leaves out the hyperfine field of that order, which would split it.", "Our tests had no ²H, and no ¹⁴N in a molecule. Where water or a CH₃, NH₃ or NH₄ group turns, a measured coupling is an average, and can be far smaller.", "The remaining notes are on the crystal's structure and ground state.", "Without a U, the gap in r²SCAN+rVV10 of a compound with moments on an open d shell can be several times too narrow.", "r²SCAN+rVV10 can choose the wrong magnetic order, or give one to a crystal that really has none."], "caution": "Some of these results are doubtful; see the notes after them.", "values": {"sites": {"Cu": {"Vzz_1e21_V_per_m2": -8.65, "asymmetry": 0.41, "Vzz_axis": "at 89° to its shortest bond (to O)", "isotope": "63Cu", "quadrupole_coupling_size_MHz": 46.0, "highest_NQR_line_MHz": 23.6}, "C1": {"Vzz_1e21_V_per_m2": 3.97, "asymmetry": 0.12}, "C2": {"Vzz_1e21_V_per_m2": 3.47, "asymmetry": 0.31}, "C3": {"Vzz_1e21_V_per_m2": 1.25, "asymmetry": 0.74}, "C4": {"Vzz_1e21_V_per_m2": 3.85, "asymmetry": 0.04}, "C5": {"Vzz_1e21_V_per_m2": 3.09, "asymmetry": 0.58}, "C6": {"Vzz_1e21_V_per_m2": 4.05, "asymmetry": 0.22}, "C7": {"Vzz_1e21_V_per_m2": 2.79, "asymmetry": 0.54}, "C8": {"Vzz_1e21_V_per_m2": 3.86, "asymmetry": 0.18}, "C9": {"Vzz_1e21_V_per_m2": 2.74, "asymmetry": 0.66}, "O1": {"Vzz_1e21_V_per_m2": 10.7, "asymmetry": 0.95, "isotope": "17O", "quadrupole_coupling_size_MHz": 6.6, "highest_NQR_line_MHz": 1.76}, "O2": {"Vzz_1e21_V_per_m2": -12.6, "asymmetry": 0.57, "isotope": "17O", "quadrupole_coupling_size_MHz": 7.83, "highest_NQR_line_MHz": 2.22}, "O3": {"Vzz_1e21_V_per_m2": -11.5, "asymmetry": 0.98, "isotope": "17O", "quadrupole_coupling_size_MHz": 7.12, "highest_NQR_line_MHz": 1.89}, "O4": {"Vzz_1e21_V_per_m2": -21.0, "asymmetry": 0.84, "isotope": "17O", "quadrupole_coupling_size_MHz": 13.0, "highest_NQR_line_MHz": 3.54}, "O5": {"Vzz_1e21_V_per_m2": -22.7, "asymmetry": 0.62, "isotope": "17O", "quadrupole_coupling_size_MHz": 14.1, "highest_NQR_line_MHz": 3.96}, "O6": {"Vzz_1e21_V_per_m2": -21.6, "asymmetry": 0.78, "isotope": "17O", "quadrupole_coupling_size_MHz": 13.4, "highest_NQR_line_MHz": 3.66}, "O7": {"Vzz_1e21_V_per_m2": -21.5, "asymmetry": 0.76, "isotope": "17O", "quadrupole_coupling_size_MHz": 13.3, "highest_NQR_line_MHz": 3.67}, "N1": {"Vzz_1e21_V_per_m2": -2.89, "asymmetry": 0.63, "isotope": "14N", "quadrupole_coupling_size_MHz": 1.43, "highest_NQR_line_MHz": 1.3}, "N2": {"Vzz_1e21_V_per_m2": -2.27, "asymmetry": 0.4, "isotope": "14N", "quadrupole_coupling_size_MHz": 1.12, "highest_NQR_line_MHz": 0.954}, "N3": {"Vzz_1e21_V_per_m2": -2.1, "asymmetry": 0.43, "isotope": "14N", "quadrupole_coupling_size_MHz": 1.04, "highest_NQR_line_MHz": 0.891}, "H1": {"Vzz_1e21_V_per_m2": 2.05, "asymmetry": 0.04, "isotope": "2H", "quadrupole_coupling_size_MHz": 0.142, "highest_NQR_line_MHz": 0.108}, "H2": {"Vzz_1e21_V_per_m2": 2.82, "asymmetry": 0.07, "isotope": "2H", "quadrupole_coupling_size_MHz": 0.195, "highest_NQR_line_MHz": 0.15}, "H3": {"Vzz_1e21_V_per_m2": 2.71, "asymmetry": 0.09, "isotope": "2H", "quadrupole_coupling_size_MHz": 0.188, "highest_NQR_line_MHz": 0.145}, "H4": {"Vzz_1e21_V_per_m2": 3.14, "asymmetry": 0.03, "isotope": "2H", "quadrupole_coupling_size_MHz": 0.217, "highest_NQR_line_MHz": 0.165}, "H5": {"Vzz_1e21_V_per_m2": 2.79, "asymmetry": 0.08, "isotope": "2H", "quadrupole_coupling_size_MHz": 0.193, "highest_NQR_line_MHz": 0.148}, "H6": {"Vzz_1e21_V_per_m2": 2.74, "asymmetry": 0.08, "isotope": "2H", "quadrupole_coupling_size_MHz": 0.189, "highest_NQR_line_MHz": 0.146}, "H7": {"Vzz_1e21_V_per_m2": 2.73, "asymmetry": 0.06, "isotope": "2H", "quadrupole_coupling_size_MHz": 0.189, "highest_NQR_line_MHz": 0.144}, "H8": {"Vzz_1e21_V_per_m2": 2.76, "asymmetry": 0.07, "isotope": "2H", "quadrupole_coupling_size_MHz": 0.191, "highest_NQR_line_MHz": 0.146}, "H9": {"Vzz_1e21_V_per_m2": 2.9, "asymmetry": 0.04, "isotope": "2H", "quadrupole_coupling_size_MHz": 0.2, "highest_NQR_line_MHz": 0.152}, "H10": {"Vzz_1e21_V_per_m2": 2.89, "asymmetry": 0.01, "isotope": "2H", "quadrupole_coupling_size_MHz": 0.2, "highest_NQR_line_MHz": 0.15}}}, "structure": {"cell": {"a": 6.748, "b": 7.777, "c": 10.937, "alpha": 77.42, "beta": 86.31, "gamma": 75.26}, "sites": [["Cu", "1a", 0, 0, 0], ["C", "2i", 0.0271, 0.6364, 0.7522], ["C", "2i", 0.1082, 0.0842, 0.7368], ["C", "2i", 0.2708, 0.1688, 0.7654], ["C", "2i", 0.2814, 0.1509, 0.3536], ["C", "2i", 0.3081, 0.1858, 0.8899], ["C", "2i", 0.3889, 0.229, 0.6657], ["C", "2i", 0.475, 0.2676, 0.899], ["C", "2i", 0.4055, 0.6776, 0.2009], ["C", "2i", 0.4506, 0.6958, 0.3185], ["O", "2i", 0.0171, 0.9641, 0.1782], ["O", "2i", 0.099, 0.0635, 0.627], ["O", "2i", 0.2122, 0.1286, 0.9879], ["O", "2i", 0.1907, 0.5683, 0.4109], ["O", "2i", 0.3939, 0.3285, 0.0952], ["O", "2i", 0.3528, 0.6844, 0.5238], ["O", "2i", 0.2868, 0.7261, 0.962], ["N", "2i", 0.0577, 0.2281, 0.3615], ["N", "2i", 0.3248, 0.6457, 0.4235], ["N", "2i", 0.5299, 0.2906, 0.0189], ["H", "2i", -0.0112, 0.1185, 0.3732], ["H", "2i", -0.0328, 0.5174, 0.7593], ["H", "2i", -0.0191, 0.6976, 0.8331], ["H", "2i", 0.0219, 0.2826, 0.4396], ["H", "2i", 0.1931, 0.6003, 0.7431], ["H", "2i", 0.3104, 0.0925, 0.2706], ["H", "2i", 0.3264, 0.0463, 0.4378], ["H", "2i", 0.3617, 0.2576, 0.3458], ["H", "2i", 0.2808, 0.6209, 0.1865], ["H", "2i", 0.3563, 0.2152, 0.5735]], "relaxed_in": "r²SCAN+rVV10", "starting_structure": "a measured one from the Crystallography Open Database"}, "ground_state": {"method": "r²SCAN+rVV10", "program": "dft", "energy_above_hull_meV_per_atom": 399, "magnetic_order": "ferromagnetic", "kind_of_order_is_decided_in_this_method": false}, "notes_on_the_results": {"notes": ["By Löwdin's projections, Cu's d orbitals hold 9.26 electrons, and dxy + dx²−y² − (dxz + dyz)/2 − dz² is −0.58, with z along the axis of Vzz. These counts move charge from anions to cations, so they compare only between sites with like neighbours, and to about 0.03 electron. A positive imbalance makes Vzz more positive, but uneven p orbitals, which aren't counted, often outweigh it.", "Where the asymmetry is near 1, Vzz's sign and axis say little.", "The remaining notes are on the crystal's structure and ground state.", "The crystal's relaxation moved far from the starting structure.", "Its volume ends 8% smaller and its cell's b ends 8% shorter than in the measured structure from which it began. The calculation leaves out thermal and zero-point expansion.", "The magnetic order is undecided, since the lowest states are too close to rank with confidence."]}, "run_times": {"this_property": ["r²SCAN+rVV10 single point with electric field gradients (59 atoms, 96 k-points, spin-polarised): 2.8 min on 16 vCPUs (Intel Xeon).", "r²SCAN+rVV10 single point (59 atoms, 96 k-points, spin-polarised): 3.6 min on 16 vCPUs (Intel Xeon).", "Together these used 1.7 vCPU-hours."]}}